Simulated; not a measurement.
{"material": "amorphous Pb₅₀Bi₃₀Ba₂₀ oxide", "nominal_atomic_percent": {"Ba": 9.3, "Bi": 13.95, "O": 53.49, "Pb": 23.26}, "how_its_cells_were_made": "The learned potential PET-MAD-S 1.6 cooled 6 melts of about 100 atoms (starting temperature 4200 to 4400 K) at 92 to 98 K/ps, with its pressure corrected to DFT's, to 45% of their starting temperature, and then to 300 K in a few ps. VASP, in r²SCAN+rVV10 without spin, then relaxed each glass's atoms and volume at 0 K. Springs kept the hot anions from pairing. So fast a quench leaves more disorder than a real glass has, and the composition may really crystallise or unmix.", "cell": "Number 3 of 6. One cell's values scatter about the glass's.", "atoms_in_the_cell": {"Ba": 10, "Bi": 14, "O": 55, "Pb": 24}, "structure": {"method": "A learned potential's quench, last relaxed in r²SCAN+rVV10 by our DFT code.", "cubic_cell_side_angstrom": 12.878, "positions_angstrom": {"Ba": [[0.71, 6.39, 8.45], [9.52, 4.7, 3.36], [7.06, 1.53, 2.89], [1.58, 9.67, 11.62], [6.55, 7.54, 3.84], [2.2, 9.44, 5.76], [11.37, 9.73, 8.73], [7.25, 6.39, 10.69], [12.57, 8.88, 2.05], [12.84, 2.14, 7.45]], "Bi": [[10.12, 3.16, 0.36], [11.39, 5.22, 6.1], [6.76, 4.68, 0.7], [6.77, 3.43, 6.34], [5.32, 11.37, 4.94], [8.6, 9.62, 11.29], [11.75, 11.41, 5.3], [8.01, 10.38, 7.26], [4.42, 3.95, 9.71], [4.94, 0.87, 7.56], [11.12, 6.85, 11.26], [9.94, 1.41, 5.3], [1.09, 12.22, 2.39], [9.14, 0.27, 8.69]], "O": [[9.03, 4.93, 0.66], [10.05, 1.97, 7.5], [5.32, 1.52, 5.34], [6.78, 1.88, 7.85], [6.19, 6.31, 5.97], [9.33, 12.49, 3.47], [11.71, 7.23, 6.81], [0.6, 1.45, 9.84], [4.11, 10.25, 11.45], [12.65, 7.88, 10.39], [8.02, 8.02, 12.71], [11.76, 6.23, 3.95], [11.62, 4.51, 8.23], [9.63, 2.09, 2.08], [11.68, 3.89, 1.52], [0.79, 10.89, 0.9], [4.73, 3.84, 1.37], [1.85, 3.91, 8.47], [4.85, 7.01, 12.09], [0.41, 11.24, 10.0], [9.74, 9.42, 6.7], [0.1, 10.63, 6.83], [11.11, 12.57, 8.89], [9.79, 9.98, 1.79], [6.96, 12.0, 1.76], [3.25, 2.51, 10.94], [6.71, 9.02, 10.69], [4.4, 6.65, 2.47], [6.85, 4.87, 2.86], [2.89, 6.68, 6.96], [9.62, 8.03, 10.28], [7.31, 2.68, 0.53], [8.89, 12.25, 6.82], [11.19, 3.04, 4.69], [8.18, 2.81, 4.97], [6.02, 3.83, 11.09], [2.08, 7.87, 0.72], [2.75, 10.14, 8.4], [4.94, 9.33, 5.12], [0.37, 10.87, 3.84], [3.08, 5.24, 10.73], [5.65, 11.86, 6.99], [8.72, 10.77, 9.19], [4.86, 12.83, 9.61], [3.32, 11.95, 4.97], [11.11, 7.94, 0.11], [4.36, 0.98, 2.54], [1.54, 7.86, 3.77], [8.36, 4.55, 7.4], [4.83, 0.83, 12.65], [8.99, 6.84, 5.05], [12.18, 0.43, 2.2], [5.25, 6.16, 9.12], [0.65, 4.93, 5.89], [12.19, 0.52, 5.53]], "Pb": [[10.13, 12.77, 1.43], [9.72, 3.67, 8.9], [3.24, 0.24, 11.03], [3.15, 5.9, 0.38], [2.78, 4.52, 6.56], [3.2, 8.56, 2.46], [4.86, 10.48, 9.3], [3.32, 1.27, 4.47], [5.55, 9.04, 12.67], [0.95, 5.74, 3.68], [9.37, 7.78, 1.46], [3.71, 7.27, 10.21], [3.39, 2.22, 0.86], [1.21, 3.42, 10.61], [8.22, 10.7, 3.11], [8.14, 6.76, 7.05], [6.66, 1.71, 11.53], [12.16, 0.03, 10.82], [12.62, 2.56, 3.02], [10.74, 8.22, 5.04], [4.84, 11.98, 1.3], [1.49, 11.87, 8.18], [4.69, 4.67, 3.42], [4.9, 7.58, 7.22]]}}, "density": {"method": "The volume that VASP's r²SCAN+rVV10 gave after the learned potential's quench.", "known_error": "It was 4% from the measured density (root mean square) in 45 oxide glasses and dense films.", "g_per_cm3": 7.89}, "thermal_conductivity": {"method": "Calculated by the harmonic theory of Allen and Feldman, in r²SCAN+rVV10 without spin, by our plane-wave PAW DFT code. That relaxed the cell's atoms again at its volume, to 0.003 eV/Å, and found its force constants by perturbation theory, at 500 eV and Γ. They were interpolated to 4×4×4 wavevectors, with the long-ranged forces of the Born charges. A mode's diffusivity sums its couplings to the others by the heat flux, and we gave that sum's delta function a Gaussian's standard deviation of 0.54 meV, which is four spacings of the lower half of the modes. The modes have Bose–Einstein statistics, and the structure is frozen at every temperature. Anharmonicity, the long free paths of sound waves, any electrons' heat and a film's interfaces are left out.", "known_error": "It usually reads low, and it failed its check on films. For about 55 bulk oxide glasses at room temperature, it gave a median 0.8 of the measured value, and 0.65 to 1.1 for eight in ten. About a quarter of those were measured as diffusivities, which we multiplied by our own heat capacities. For 19 oxide and nitride films the median was 0.8 too, but that range was 0.5 to 1.6, and it predicted the changes between one laboratory's films no better than assuming none. In–Zn and In–Ga–Zn oxides read 0.45 to 0.75, and no oxide of Hf or Zr could be checked. Other temperatures are nearly unchecked, and the cold values can be much lower still, as Si₃N₄'s was at 100 K.", "cautions": ["Some of these results are doubtful; see the notes after them."], "at_300_k_w_per_m_k": 0.333, "along_x_y_and_z_at_300_k_w_per_m_k": [0.323, 0.364, 0.312], "by_temperature_w_per_m_k": {"100 K": 0.211, "150 K": 0.259, "200 K": 0.294, "250 K": 0.317, "300 K": 0.333, "400 K": 0.351, "500 K": 0.361, "600 K": 0.367}, "notes_on_the_results": {"cautions": ["In this cell, some interpolated modes away from Γ are imaginary, and are left out."]}}, "dielectric_response": {"method": "Perturbation theory in r²SCAN+rVV10 by our DFT code, on a shifted 2×2×2 mesh, with the ions' part from the harmonic modes at Γ. One soft mode can dominate that part in a cell.", "known_error": "These weren't themselves checked against measurements. In 356 oxide cells both constants were a median 2% above those of a method in VASP, whose static constant erred by about 25% against measured oxides. That one was 1.6 to 1.8 times too high for five of nine films with much La or Zr, and only 0.4 to 0.6 of the four highest measured constants, those of Nb₂O₅, SrTa₂O₆, LaLuO₃ and a bismuth borate.", "electronic_dielectric_constant": 5.06, "static_dielectric_constant": 18.5, "mean_born_charges_e": {"Ba": 2.79, "Bi": 3.41, "O": -2.5, "Pb": 2.58}}, "run_times": ["r²SCAN+rVV10 relaxation, perturbation theory with a field and Allen–Feldman sums in our DFT code (103 atoms): 2,461 s on 16 vCPUs (AMD EPYC)."]}